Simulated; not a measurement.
{"formula": "Ba2Sr3InAl5", "space_group": "P-6m2", "property": "orbital make-up of the electronic states", "method": {"name": "r²SCAN, with Löwdin's projections of the states", "program": "our DFT code", "known_error": "In our tests on 61 crystals, our DFT code and VASP agreed within 0.05 eV on a centre and 1 point on a share nine times in ten, but another choice of orbitals often changes a share by 10 to 60% of itself, and typically moves a centre by 0.1 eV, or by 0.3 for an early metal's d and 0.7 for a metal's p."}, "notes": ["Our DFT code projects the states on free atoms' orbitals, made orthogonal by Löwdin's method, and our own script averages over energy, so counts and shares are approximate.", "A shell's centre is the mean energy of the middle 80% of its filled states, over all its element's atoms, and its marks are the means around their 10% and 90% points. Its count includes its share of the bonds, so a formally empty shell has one too.", "Energies are from the Fermi level, and states are counted down to −17 eV. A shell may have gaps between its marks, so its centre is a mean and needn't be a level. Weight in a distant band can pull a mark far out, and the centre too.", "Densities of states are of both spins, and are converged to about 5%, except beside narrow peaks and in dips. Those at the Fermi level are averaged over about 0.1 eV, so beside a steep edge they take in its tail.", "The rest of the states lies in shells that aren't named, such as most elements' outer s, or in no orbital, as between the atoms. Most metals' empty p shells aren't projected on, so their neighbours' counts and shares take in part of that weight.", "The empty d shells of Ba and Sr are projected on for the shares, and not for the counts.", "The d shells of Ba and Sr are wide enough to take in part of the neighbours' states, so their weight at the Fermi level can be too high.", "These states are calculated without spin–orbit coupling, which would split Ba 5p and In 5p."], "caution": "The crystal's structure or ground state is in some doubt; see the notes after the results.", "values": {"filled_shells": {"Ba 5p": {"electrons_per_atom": 5.9, "centre_eV": -13.69, "lower_mark_eV": -13.9, "upper_mark_eV": -12.8}, "In 5s": {"electrons_per_atom": 1.6, "centre_eV": -4.79, "lower_mark_eV": -5.1, "upper_mark_eV": -3.7}, "In 5p": {"electrons_per_atom": 3.4, "centre_eV": -0.6, "lower_mark_eV": -1.7, "upper_mark_eV": -0.1}, "Al 3p": {"electrons_per_atom": 2.6, "centre_eV": -2.21, "lower_mark_eV": -6.3, "upper_mark_eV": -0.5}}, "states_at_the_fermi_level_per_eV_per_atom": 0.65, "mean_states_per_eV_per_atom_in_ranges_from_the_fermi_level": {"−1.5 to 0 eV": 0.72, "−0.3 to 0 eV": 0.79, "0 to 0.3 eV": 0.47, "0 to 1.5 eV": 0.48}, "shares_at_the_fermi_level_percent": {"Al 3p": 27, "In 5p": 25, "Sr 4d": 23, "Ba 5d": 18, "the rest": 8}, "states_at_the_fermi_level_per_eV_per_atom_of_its_element": {"Ba 5d": 0.64, "Sr 4d": 0.54, "In 5s": 0.011, "In 5p": 1.75, "Al 3p": 0.38}}, "structure": {"cell": {"a": 6.024, "c": 10.857}, "sites": [["Ba", "2g", 0, 0, 0.328], ["Sr", "1c", "1/3", "2/3", 0], ["Sr", "2i", "2/3", "1/3", 0.1973], ["In", "1a", 0, 0, 0], ["Al", "2h", "1/3", "2/3", 0.3176], ["Al", "3k", 0.5117, 0.4883, 0.5]], "relaxed_in": "r²SCAN", "starting_structure": "a calculated one from the Open Quantum Materials Database"}, "ground_state": {"method": "r²SCAN", "program": "our DFT code", "energy_above_hull_meV_per_atom": 24, "magnetic_order": "none"}, "notes_on_the_results": {"notes": ["Within 1.5 eV of the Fermi level the density of states, per eV and atom and averaged over about 0.1 eV, is highest (0.92) at +1.00 eV. Within 1.5 eV of the Fermi level it is lowest (0.23) at +0.45 eV.", "The remaining notes are on the crystal's structure and ground state.", "The crystal lies 24 meV per atom above another structure of this formula, one from OQMD in space group P-6m2 too but with its atoms arranged differently."]}, "run_times": {"this_property": ["Our DFT code, r²SCAN single point with density of states, 2 runs (11 atoms, 196 k-points, 1,014-point k-mesh for the density of states): 17 to 30 s each on 16 vCPUs (AMD EPYC).", "Of these, the runs added for the analysis of the shells (methods run: r²SCAN) used 4.5 vCPU-minutes.", "Of these, the runs added for the analysis of the Fermi level (methods run: r²SCAN) used 8.0 vCPU-minutes.", "A calculation may also rest on runs that weren't added for it."]}}